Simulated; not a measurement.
{"formula": "BeF2", "space_group": "P3_121", "property": "piezoelectric response", "method": {"name": "r²SCAN, from the Berry phases and stresses of strained cells, the Born charges and the vibrations at Γ, at 0 K", "program": "dft", "known_error": "In our tests of r²SCAN on three crystals like wurtzite, d₃₃ was 2 to 20% from the measured one, and a soft crystal's coefficients, or those whose electrons' and atoms' parts largely cancel, can be much further off."}, "notes": ["The coefficients are the independent ones of one domain, in Voigt's notation, with x along a and y in the plane of a and b. e is for a held strain, and d for a free crystal. Both change sign in the inverted crystal.", "The remaining notes are on the crystal's structure and ground state.", "The gap of a halide in r²SCAN is typically 25 to 35% too narrow, by our tests."], "caution": "Some of these results are doubtful; see the notes after them.", "structure": {"cell": {"a": 4.68, "c": 5.139}, "sites": [["Be", "3a", 0.4631, 0, "1/3"], ["F", "6c", 0.1339, 0.7213, 0.4441]], "relaxed_in": "r²SCAN", "starting_structure": "a measured one from the Crystallography Open Database"}, "values": {"largest_longitudinal_e_C_per_m2": 0.08, "largest_longitudinal_d_pC_per_N": 2.2, "largest_shear_d_pC_per_N": 4.4, "size_of_hydrostatic_d_pC_per_N": 0.0, "largest_longitudinal_g_mV_m_per_N": 71.3, "largest_thickness_coupling_k2_percent": 0.4, "largest_shear_thickness_coupling_k2_percent": 1.1, "largest_clamped_film_e31f_C_per_m2": 0.1, "largest_harvesting_figure_GPa": 0.31, "e_C_per_m2": {"e11": 0.08, "e14": -0.02}, "d_pC_per_N": {"d11": 2.2, "d14": 0.6}, "elastic_constants_GPa": {"C11": 49.6, "C12": 9.9, "C13": 8.1, "C33": 66.7, "C44": 34.4, "C14": -8.7}}, "ground_state": {"method": "r²SCAN", "program": "dft", "energy_above_hull_meV_per_atom": 0, "magnetic_order": "none"}, "notes_on_the_results": {"notes": ["The longitudinal e is largest in size along a, at +0.08 C/m². Of that, −0.10 comes from the electrons with the atoms held, and +0.18 from the atoms' shifts, to which the vibration at 764 cm⁻¹ (61% Be and 39% F, by kinetic energy) gives +0.17.", "A plate's most nearly longitudinal thickness vibration has a coupling k² of up to 0.4%, with the plate's normal along a. Along it, the static permittivity with the cell held is 3.4, and the stiffness against stretching is 50 GPa. A shear thickness vibration's k² is up to 1.1%, with the normal along (x, y, z) = (0.00, 1.00, 0.09). Its motion is along (x, y, z) = (1.00, 0.00, 0.00), with an e of 0.08 C/m² in size and a stiffness at zero field of 18.5 GPa. The static permittivity along that normal is 3.4.", "In a film that its substrate holds in the plane, the transverse coefficient e₃₁,f, which is the charge on its faces for a stretch in the plane, is up to 0.10 C/m² in size, with the film's normal along a. With that normal, e₃₁,f is −0.10 C/m² for a stretch along (x, y, z) = (0.00, 1.00, 0.04), against −0.01 for one across that. Of the −0.10, +0.12 comes from the electrons with the atoms held, and −0.22 from the atoms' shifts, to which the vibration at 764 cm⁻¹ (61% Be and 39% F, by kinetic energy) gives −0.21. The harvesting figure e₃₁,f²/ε is up to 0.31 GPa, with the normal along a, where the film's relative permittivity is 3.4.", "In size, the largest longitudinal d is 2.2 pC/N, along a. The largest voltage coefficient g of a plate with electrodes on its faces, which is d over the free crystal's permittivity, both along its normal, is 71.3 mV m/N, along a. The largest shear coefficient of any cut is 4.4 pC/N in size, with the field along (x, y, z) = (0.00, 1.00, 0.07), and the shear in a plane that contains the field. The crystal isn't polar, so an equal pressure on all sides gives no polarisation.", "No total e here reaches 0.1 C/m², and two programs' values can differ by 0.02 C/m², so e and the figures that follow from it are rough."]}, "run_times": {"this_property": ["r²SCAN DFPT Γ-point phonons, permittivity and Born charges with their ground state (9 atoms, 5×5×5 k-mesh, further k-points of its own for the field's response): 12 s on 16 vCPUs (AMD EPYC).", "r²SCAN single point with Berry-phase polarisation, 5 runs (9 atoms, 180 k-points): 6 to 9 s each on 4 vCPUs (AMD EPYC), summing to 40 s.", "Together these used 5.9 vCPU-minutes."]}}